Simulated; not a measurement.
{"stack_from_the_bottom_up": "B2 RuSi(110) | 7 atomic planes of Ta-terminated rock-salt TaN(111) | B2 RuSi(110)", "subject": "The electrical resistance and the adhesion of a thin crystalline layer between two conductors, as at the floor of a via in a chip's wiring.", "series": ["Conductors on both sides of 7 atomic planes of Ta-terminated rock-salt TaN(111) (what changes is the conductor, and with it the match of the lattices)", "Liners between two crystals of B2 RuSi(110) (what changes is the liner, which is one sheet, a film of about 1 nm, or a few such films)"], "method": {"structure": "Plane-wave PAW r²SCAN in our DFT code, at 0 K, with a smooth cutoff centred on 510 eV and no spin–orbit coupling. The slab has 237 atoms and 95 Å², with vacuum beyond it and a dipole correction. Its crystals share one plane lattice, at which each bulk was relaxed along the normal. Each lead's outer planes keep that bulk's spacing, and the upper ones move as one block. The rest was relaxed with 8 k-points in the plane and 0.2 eV of Gaussian smearing, without spin.", "search": "The learned potentials PET-MAD-XS and PET-MAD proposed forms, in 450 relaxations and short anneals. Those varied each crystal's translation and twin, and the number of each lead's atoms at its face (by whole formula units), which come from or go to its bulk. 2 of 2 independent searches ended within 0.01 J/m² of PET-MAD's lowest. r²SCAN relaxed 6 forms, and the lowest that kept both leads' crystals whole is given. The faces, their terminations and orientation, and the repeat were chosen, and not searched. The interfaces were kept sharp, so mixing and reaction weren't tried. A separate search, which let N move, follows the structure.", "resistance": "Landauer transmission at zero bias between two semi-infinite perfect crystals, from plane-wave PAW DFT in our DFT code, in r²SCAN, PBEsol and LAK (the meta-GGA of Lebeda, Aschebrock and Kümmel), all on one structure. The junction's potential comes from a slab of 397 atoms, with about 15 Å or more of each crystal, k-points that span 38 Å or more, a Gaussian smearing of 0.1 eV and no search for lower electronic states. Each crystal's potential comes from a bulk run of its own. The plane waves fade out smoothly around 510 eV in r²SCAN, 480 eV in PBEsol and 570 eV in LAK. The conductance per area, G, is averaged over the electrons' energies at 300 K, with the atoms at rest, and is summed over 50 inequivalent k-points in r²SCAN, on a fixed mesh of 12×8. With G₁ and G₂ the perfect crystals' ballistic conductances, the specific resistance is 1/G − (1/G₁ + 1/G₂)/2, a formula that takes the arriving electrons' directions to be randomised. 1 fΩ m² is 10⁻¹⁵ Ω m².", "adhesion": "The work of adhesion parts two materials. A bare lead is left with a perfect, pure face, for which any atoms come from or go to its bulk, and a film stays on its other side. The stack has the same layers from both ends, so only its upper side was parted. Each half keeps the stack's plane lattice, and was shaken and relaxed by r²SCAN, with no search for reconstructions. The energies are single points with 18 k-points and 0.15 eV of smearing, extrapolated to none, each with a search for lower electronic states, which tries other magnetic orders in r²SCAN only. PBEsol and RPBE use r²SCAN's structures, scaled evenly to their own mean volume of the two leads."}, "checks_and_errors": {"resistance": "This method missed its lab check. On sharp joins of 27 pairs of elemental metals, the main method differed from the resistances measured in cold, mostly sputtered multilayers by a factor of 1.8 on average, with 16 too high, and several off by over threefold. A magnet counted by a quarter of the sum of its two spins' resistances. Without the 4 pairs that mix most in those samples the mean factor was 1.6. Where two pairs' measurements differ by over 75%, it ordered them rightly 83% of the time. Through a layer of h-BN it was many orders of magnitude under the one measurement, whose transferred sheet may not have been in clean contact. We found no usable measurement for a conducting liner, a residue or a compound's join. As a second code, SIESTA with TBtrans repeated 88 of our smaller junctions in PBEsol, on the same structures and by the same formula. Of those, 53 had a liner or residue, and 81 were drawn at random. It gave no result on 2 more. It hadn't finished 2 more. Our DFT code's whole resistance differed from SIESTA's by a median 1.9%, and by at most 17%.", "adhesion": "Works of adhesion missed our lab check, on 12 similar pairs, nearly all with Cu. Clean cells at 0 K differed from the measurements, most of which were made hot, by 99% of their size on average (10 too high).", "our_tests_of_these_stacks": "In 12 stacks, longer leads with refined k-points moved the resistance by under 4%, but by 9% through graphene. In eight, denser k-points moved the work by under 1%. Relaxing 4 Å more of each lead moved the work by up to 3%, and the resistance by up to 4% in six joins and by 5, 9 and 21% through three crystalline films. In 11 such stacks drawn at random, a search of twice the effort from another seed found a form over 0.01 J/m² lower once, by 0.08 J/m². The match matters more: Mo(001) | TiN(001) | Mo(001) had about three times the resistance and twice the adhesion with Mo[100] along TiN[110], atom for atom, as with their cube axes aligned, at 8:9 cells. ", "limits": "The film has no vacancies or grain boundaries, and its atoms are at rest, so it lacks a real film's own resistivity, and its resistance needn't rise with its thickness. A real liner is often amorphous, off its formula or oxidised. A small repeat has no widely spaced misfit dislocations, and fixes the crystals' orientation and strain. The given work keeps TaN's Ta face ideal, both in the stack and bare, though the bare face is only a local minimum. "}, "layers_in_r²SCAN": {"lower RuSi": {"crystal": "CsCl type", "surface_cells": 8, "principal_strains_in_the_plane_percent": [0.4, -1.7], "strain_along_the_normal_percent": 0.5}, "TaN": {"crystal": "rock salt", "surface_cells": 11, "principal_strains_in_the_plane_percent": [3.6, -0.7], "height_from_its_lowest_atom_to_its_highest_A": 7.87, "mean_and_largest_distance_of_an_atom_from_its_crystal's_site_A": [0.28, 0.62], "least_angle_between_its_closest_rows_of_metal_or_Si_atoms_and_those_of_the_crystal_below_deg": 8}, "upper RuSi": {"crystal": "CsCl type", "surface_cells": 8, "principal_strains_in_the_plane_percent": [0.4, -1.7], "strain_along_the_normal_percent": 0.5, "least_angle_between_its_closest_rows_of_metal_or_Si_atoms_and_those_of_the_crystal_below_deg": 8}, "atoms_added_to_the_lower_and_the_upper_lead's_perfect_face": [0, 0]}, "resistance": {"by_method": {"r²SCAN": {"specific_resistance_fOhm_m2": 6.53, "conductance_per_fOhm_m2": 0.1097, "perfect_crystal's_ballistic_conductance_per_fOhm_m2": 0.388, "percent_of_channels_reflected": 71.7, "change_in_the_resistance_on_every_other_k_point_percent": 1.3}, "PBEsol": {"specific_resistance_fOhm_m2": 5.94, "conductance_per_fOhm_m2": 0.1194, "perfect_crystal's_ballistic_conductance_per_fOhm_m2": 0.41, "percent_of_channels_reflected": 70.9, "change_in_the_resistance_on_every_other_k_point_percent": 1.6}, "LAK": {"specific_resistance_fOhm_m2": 6.55, "conductance_per_fOhm_m2": 0.1104, "perfect_crystal's_ballistic_conductance_per_fOhm_m2": 0.398, "percent_of_channels_reflected": 72.3, "change_in_the_resistance_on_every_other_k_point_percent": 0.3}}, "range_across_methods_as_percent_of_their_mean": 9.7, "what_it_adds_to_a_via_of_10_by_10_nm_in_r²SCAN_ohm": 65.3}, "adhesion": {"TaN | upper RuSi": {"work_of_adhesion_J_m2": {"r²SCAN": 4.14, "PBEsol": 4.42, "RPBE": 3.56}, "work_functions_of_the_parted_faces_in_r²SCAN_eV": {"lower half": 4.91, "upper half": 4.98}}}, "with_copper_for_comparison": {"Cu(111) | 7 atomic planes of Ta-terminated rock-salt TaN(111) | Cu(111)": {"specific_resistance_fOhm_m2": {"r²SCAN": 2.15, "PBEsol": 2.08, "LAK": 2.22}, "least_work_of_adhesion_J_m2": {"r²SCAN": 4.02, "PBEsol": 4.27, "RPBE": 3.26}, "notes": ["These values are for the TaN's ideal Ta face. The lowest form that we found with N moved out from beneath such a face (2 N at the lower face and 2 N at the upper face, where each plane has 9 sites) is 0.63 J/m² lower in r²SCAN (8% of the two interfaces' summed works). Its resistance in fΩ m² is 3.26 in r²SCAN, 3.02 in PBEsol and 3.39 in LAK. Parting that form where it has such N takes 3.08 and 3.06 J/m² in r²SCAN, counted to bare TaN that keeps the moved N, and not to the ideal bare face, which mostly lies higher. That form also has the other twin and another number of atoms at a conductor's face."]}}, "bonds_and_charges_in_r²SCAN": {"lower RuSi | TaN": {"spacing_of_the_two_first_layers_A": 2.29, "their_ranges_of_heights_A": [0.49, 0.26], "pairs_of_the_two_materials": {"Si-N": {"shortest_A": 3.44}, "Si-Ta": {"shortest_A": 2.46, "within_3.07_A": {"per_nm2": 16.9, "mean_A": 2.73}}, "Ru-N": {"shortest_A": 3.64}, "Ru-Ta": {"shortest_A": 2.51, "within_3.48_A": {"per_nm2": 23.2, "mean_A": 2.95}}}, "atoms_at_the_interface": {"lower RuSi": {"Si": {"atoms": 8, "mean_bader_charge_e": 0.34}, "Ru": {"atoms": 8, "mean_bader_charge_e": -0.97}}, "TaN": {"Ta": {"atoms": 11, "mean_bader_charge_e": 1.31}}}}, "TaN | upper RuSi": {"spacing_of_the_two_first_layers_A": 2.29, "their_ranges_of_heights_A": [0.26, 0.49], "pairs_of_the_two_materials": {"N-Si": {"shortest_A": 3.44}, "N-Ru": {"shortest_A": 3.64}, "Ta-Si": {"shortest_A": 2.46, "within_3.07_A": {"per_nm2": 16.9, "mean_A": 2.73}}, "Ta-Ru": {"shortest_A": 2.51, "within_3.48_A": {"per_nm2": 23.2, "mean_A": 2.95}}}, "atoms_at_the_interface": {"TaN": {"Ta": {"atoms": 11, "mean_bader_charge_e": 1.31}}, "upper RuSi": {"Si": {"atoms": 8, "mean_bader_charge_e": 0.34}, "Ru": {"atoms": 8, "mean_bader_charge_e": -0.97}}}}, "the leads' deeper relaxed planes": {"lower RuSi": {"Si": {"atoms": 16, "mean_bader_charge_e": 0.82}, "Ru": {"atoms": 16, "mean_bader_charge_e": -0.79}}, "upper RuSi": {"Si": {"atoms": 16, "mean_bader_charge_e": 0.82}, "Ru": {"atoms": 16, "mean_bader_charge_e": -0.79}}}, "net_bader_charge_e_per_nm2": {"lower RuSi": -4.9, "TaN": 9.8, "upper RuSi": -4.9}}, "notes": ["These values are for the TaN's ideal Ta face. The lowest form that we found with N moved out from beneath such a face (1 N at the lower face, where each plane has 11 sites) is 0.03 J/m² higher in r²SCAN (0.6% of that interface's work). Single points by PBEsol put it lower."], "structure": {"about": "The relaxed slab. Its first 32 atoms and its next 32 are perfect crystal, which the lower and the upper lead continue.", "cell_A": [[8.2359, 0.0, 0.0], [0.1958, 11.5011, 0.0], [0.0, 0.0, 42.0]], "atoms_A": [["Ru", 6.3, 7.175, 8.571], ["Ru", 2.182, 7.175, 8.571], ["Ru", 6.251, 4.3, 8.571], ["Ru", 2.133, 4.3, 8.571], ["Ru", 6.202, 1.425, 8.571], ["Ru", 2.084, 1.425, 8.571], ["Ru", 6.349, 10.051, 8.571], ["Ru", 2.231, 10.051, 8.571], ["Si", 0.098, 5.738, 8.571], ["Si", 4.216, 5.738, 8.571], ["Si", 0.049, 2.862, 8.571], ["Si", 4.167, 2.862, 8.571], ["Si", 0.196, 11.488, 8.571], ["Si", 4.314, 11.488, 8.571], ["Si", 0.147, 8.613, 8.571], ["Si", 4.265, 8.613, 8.571], ["Ru", 4.241, 7.175, 6.5], ["Ru", 0.123, 7.175, 6.5], ["Ru", 4.192, 4.3, 6.5], ["Ru", 0.074, 4.3, 6.5], ["Ru", 4.143, 1.425, 6.5], ["Ru", 0.025, 1.425, 6.5], ["Ru", 4.29, 10.051, 6.5], ["Ru", 0.172, 10.051, 6.5], ["Si", 6.275, 5.738, 6.5], ["Si", 2.157, 5.738, 6.5], ["Si", 6.226, 2.862, 6.5], ["Si", 2.108, 2.862, 6.5], ["Si", 6.373, 11.488, 6.5], ["Si", 2.255, 11.488, 6.5], ["Si", 6.324, 8.613, 6.5], ["Si", 2.206, 8.613, 6.5], ["Si", 5.247, 4.432, 33.157], ["Si", 1.129, 4.432, 33.157], ["Si", 5.198, 1.557, 33.157], ["Si", 1.08, 1.557, 33.157], ["Si", 5.345, 10.182, 33.157], ["Si", 1.227, 10.182, 33.157], ["Si", 5.296, 7.307, 33.157], ["Si", 1.178, 7.307, 33.157], ["Ru", 3.213, 5.87, 33.157], ["Ru", 7.331, 5.87, 33.157], ["Ru", 3.164, 2.994, 33.157], ["Ru", 7.282, 2.994, 33.157], ["Ru", 3.115, 0.119, 33.157], ["Ru", 7.233, 0.119, 33.157], ["Ru", 3.262, 8.745, 33.157], ["Ru", 7.38, 8.745, 33.157], ["Si", 7.306, 4.432, 35.228], ["Si", 3.188, 4.432, 35.228], ["Si", 7.257, 1.557, 35.228], ["Si", 3.139, 1.557, 35.228], ["Si", 7.404, 10.182, 35.228], ["Si", 3.286, 10.182, 35.228], ["Si", 7.355, 7.307, 35.228], ["Si", 3.237, 7.307, 35.228], ["Ru", 5.272, 5.87, 35.228], ["Ru", 1.154, 5.87, 35.228], ["Ru", 5.223, 2.994, 35.228], ["Ru", 1.105, 2.994, 35.228], ["Ru", 5.174, 0.119, 35.228], ["Ru", 1.056, 0.119, 35.228], ["Ru", 5.321, 8.745, 35.228], ["Ru", 1.203, 8.745, 35.228], ["Ta", 3.139, 5.511, 17.193], ["Ta", 6.108, 4.402, 17.079], ["Ta", 0.742, 3.358, 17.14], ["Ta", 3.748, 2.542, 17.101], ["Ta", 6.602, 1.401, 17.139], ["Ta", 1.257, 0.377, 17.138], ["Ta", 4.579, 10.977, 17.105], ["Ta", 7.412, 9.813, 17.099], ["Ta", 2.326, 8.87, 16.931], ["Ta", 5.297, 7.826, 17.091], ["Ta", 0.228, 6.386, 16.966], ["N", 2.454, 3.624, 18.378], ["N", 5.345, 2.763, 18.472], ["N", 0.099, 1.79, 18.503], ["N", 3.099, 0.747, 18.272], ["N", 6.272, 11.272, 18.522], ["N", 1.011, 10.042, 18.288], ["N", 3.965, 9.202, 18.329], ["N", 7.248, 7.837, 18.08], ["N", 1.807, 7.144, 18.258], ["N", 4.967, 5.963, 18.163], ["N", 7.731, 4.964, 18.376], ["Ta", 1.413, 5.253, 19.372], ["Ta", 4.168, 4.392, 19.5], ["Ta", 7.129, 3.277, 19.493], ["Ta", 1.937, 1.885, 19.68], ["Ta", 4.655, 1.097, 19.85], ["Ta", 8.226, 11.463, 19.605], ["Ta", 2.754, 10.534, 19.636], ["Ta", 5.859, 9.36, 19.523], ["Ta", 0.347, 8.479, 19.681], ["Ta", 3.678, 7.374, 19.492], ["Ta", 6.512, 6.432, 19.553], ["N", 0.59, 3.647, 20.864], ["N", 3.529, 2.735, 20.899], ["N", 6.494, 1.592, 20.894], ["N", 0.944, 0.787, 21.21], ["N", 4.655, 10.657, 20.661], ["N", 7.338, 10.087, 21.014], ["N", 2.272, 8.709, 20.715], ["N", 4.956, 8.139, 21.066], ["N", 0.234, 6.508, 20.518], ["N", 2.921, 5.703, 20.834], ["N", 5.887, 4.559, 20.829], ["Ta", 7.477, 5.409, 22.048], ["Ta", 2.287, 4.017, 22.234], ["Ta", 5.247, 2.903, 22.227], ["Ta", 8.002, 2.042, 22.356], ["Ta", 2.902, 0.863, 22.175], ["Ta", 5.933, 11.422, 22.236], ["Ta", 1.029, 10.316, 22.046], ["Ta", 3.752, 9.436, 22.205], ["Ta", 6.858, 8.262, 22.091], ["Ta", 1.385, 7.332, 22.123], ["Ta", 4.76, 6.198, 21.878], ["N", 6.96, 3.67, 23.35], ["N", 1.683, 2.331, 23.352], ["N", 4.448, 1.332, 23.565], ["N", 7.607, 0.151, 23.47], ["N", 2.362, 10.959, 23.648], ["N", 5.646, 9.594, 23.399], ["N", 0.364, 8.754, 23.439], ["N", 3.339, 7.524, 23.205], ["N", 6.316, 6.548, 23.456], ["N", 1.08, 5.503, 23.224], ["N", 4.07, 4.531, 23.256], ["Ta", 5.667, 4.753, 24.627], ["Ta", 0.437, 3.938, 24.588], ["Ta", 3.307, 2.893, 24.649], ["Ta", 6.276, 1.784, 24.535], ["Ta", 0.95, 0.91, 24.762], ["Ta", 4.313, 10.97, 24.637], ["Ta", 7.284, 9.925, 24.797], ["Ta", 2.199, 8.983, 24.628], ["Ta", 5.032, 7.818, 24.623], ["Ta", 8.158, 6.918, 24.589], ["Ta", 2.813, 5.893, 24.589], ["Si", 7.338, 4.528, 26.803], ["Si", 3.232, 4.437, 26.849], ["Si", 7.371, 1.606, 26.868], ["Si", 3.156, 1.356, 26.752], ["Si", 7.379, 10.203, 27.243], ["Si", 3.213, 10.172, 26.938], ["Si", 7.219, 7.415, 26.899], ["Si", 3.182, 7.427, 26.755], ["Ru", 5.172, 6.018, 26.909], ["Ru", 1.233, 5.793, 26.928], ["Ru", 5.286, 3.107, 26.891], ["Ru", 1.295, 2.869, 26.94], ["Ru", 5.257, 0.217, 26.974], ["Ru", 1.012, 0.004, 27.104], ["Ru", 5.279, 8.895, 27.008], ["Ru", 1.106, 8.676, 27.002], ["Si", 1.15, 4.41, 28.945], ["Si", 5.248, 4.453, 28.954], ["Si", 1.113, 1.565, 29.018], ["Si", 5.217, 1.612, 28.973], ["Si", 1.201, 10.121, 29.097], ["Si", 5.334, 10.246, 29.05], ["Si", 1.164, 7.249, 28.971], ["Si", 5.255, 7.33, 29.003], ["Ru", 7.296, 5.865, 28.953], ["Ru", 3.214, 5.881, 29.053], ["Ru", 7.331, 3.002, 28.972], ["Ru", 3.219, 3.01, 29.063], ["Ru", 7.234, 0.146, 29.127], ["Ru", 3.147, 0.136, 29.023], ["Ru", 7.33, 8.723, 29.099], ["Ru", 3.215, 8.755, 29.017], ["Si", 3.197, 4.436, 31.064], ["Si", 7.311, 4.437, 31.064], ["Si", 3.153, 1.569, 31.09], ["Si", 7.269, 1.591, 31.115], ["Si", 3.285, 10.186, 31.09], ["Si", 7.394, 10.19, 31.126], ["Si", 3.229, 7.3, 31.089], ["Si", 7.343, 7.282, 31.118], ["Ru", 1.131, 5.858, 31.077], ["Ru", 5.283, 5.874, 31.092], ["Ru", 1.111, 2.994, 31.09], ["Ru", 5.262, 3.008, 31.092], ["Ru", 1.078, 0.119, 31.108], ["Ru", 5.163, 0.132, 31.119], ["Ru", 1.192, 8.731, 31.11], ["Ru", 5.292, 8.747, 31.105], ["Si", 2.076, 2.767, 14.925], ["Si", 6.182, 2.858, 14.879], ["Si", 2.044, 5.689, 14.86], ["Si", 6.258, 5.938, 14.975], ["Si", 2.232, 8.594, 14.485], ["Si", 6.396, 8.624, 14.79], ["Si", 2.39, 11.382, 14.827], ["Si", 6.428, 11.369, 14.973], ["Ru", 4.242, 1.277, 14.819], ["Ru", 8.181, 1.503, 14.799], ["Ru", 4.128, 4.189, 14.837], ["Ru", 8.12, 4.426, 14.788], ["Ru", 4.157, 7.078, 14.753], ["Ru", 0.166, 7.291, 14.625], ["Ru", 4.33, 9.901, 14.72], ["Ru", 0.268, 10.12, 14.725], ["Si", 8.264, 2.885, 12.783], ["Si", 4.166, 2.842, 12.774], ["Si", 8.301, 5.73, 12.71], ["Si", 4.198, 5.683, 12.755], ["Si", 0.173, 8.675, 12.631], ["Si", 4.276, 8.55, 12.678], ["Si", 0.015, 0.046, 12.757], ["Si", 4.355, 11.466, 12.725], ["Ru", 2.118, 1.43, 12.775], ["Ru", 6.2, 1.414, 12.675], ["Ru", 2.083, 4.293, 12.756], ["Ru", 6.195, 4.285, 12.665], ["Ru", 2.18, 7.149, 12.601], ["Ru", 6.268, 7.159, 12.705], ["Ru", 2.28, 10.073, 12.628], ["Ru", 6.395, 10.041, 12.711], ["Si", 6.217, 2.859, 10.664], ["Si", 2.103, 2.858, 10.663], ["Si", 6.261, 5.725, 10.638], ["Si", 2.145, 5.704, 10.613], ["Si", 6.325, 8.61, 10.638], ["Si", 2.216, 8.606, 10.602], ["Si", 6.185, -0.006, 10.639], ["Si", 2.072, 0.013, 10.61], ["Ru", 0.047, 1.436, 10.651], ["Ru", 4.131, 1.421, 10.636], ["Ru", 0.068, 4.301, 10.638], ["Ru", 4.152, 4.287, 10.636], ["Ru", 8.336, 7.176, 10.62], ["Ru", 4.251, 7.163, 10.609], ["Ru", 0.182, 10.065, 10.618], ["Ru", 4.318, 10.048, 10.623]]}, "forms_with_N_moved_into_an_interface": {"method": "A separate search moved N from the plane just beneath either Ta face into the interface, and left vacancies. An N counts as moved if it ends beyond the outer Ta plane's mean height. In 315 relaxations, the learned potentials PET-MAD-XS and PET-MAD varied how many moved, their places and the crystals' translation. r²SCAN relaxed their lowest form for 2 counts of moved N. The share between the two faces is the potentials' choice, and an energy covers both. N wasn't taken from deeper planes or dissolved in a neighbour, so a lower form may well exist, and no barrier was calculated. The single points, transmissions and partings are made as for the given form, and the last two only where this one is lower.", "r²SCAN_energy_over_the_lowest_ideal_form_on_the_relaxations'_k_points_J_m2": {"1 N at the lower face and 0 at the upper": 0.03, "0 N at the lower face and 2 at the upper": 0.19}, "the_lowest": {"form": "At lower RuSi | TaN, 1 N, for a plane's 11, lies 0.9 Å beyond the mean height of the TaN's outer Ta plane, and 1.9 Å from the nearest atom (Si) of the other material.", "single_point_energy_over_the_given_form_J_m2": {"r²SCAN": 0.03, "PBEsol": -0.03, "RPBE": 0.03}}}, "run_times": ["r²SCAN relaxation of a bulk crystal, in our DFT code (2 atoms): 7 s on 16 vCPUs (AMD EPYC).", "r²SCAN relaxation of a bulk crystal, in our DFT code (2 atoms): 6 s on 8 vCPUs (AMD EPYC).", "r²SCAN relaxation of the bulk crystals on their common plane lattice, in our DFT code (2 atoms): 91 s on 16 vCPUs (AMD EPYC).", "search for the stack's forms with the learned potentials PET-MAD-XS and PET-MAD, 2 runs (237 atoms): 1,328 to 1,375 s each on 16 vCPUs (AMD EPYC, Intel Xeon).", "r²SCAN relaxation of the stack, in our DFT code, 8 runs (233 to 237 atoms): 53 to 237 s each on one H100.", "r²SCAN single point of a strained bulk crystal, in our DFT code (2 atoms): 116 s on 16 vCPUs (Intel Xeon).", "r²SCAN single point, in our DFT code, 3 runs (157 to 237 atoms): 144 to 211 s each on one H100.", "r²SCAN relaxation of one of the parted halves, in our DFT code (157 atoms): 47 s on one H100.", "PBEsol relaxation of a bulk crystal, in our DFT code (2 atoms): 17 s on 16 vCPUs (Intel Xeon).", "PBEsol single point, in our DFT code, 3 runs (157 to 237 atoms): 56 to 97 s each on one H100.", "RPBE relaxation of a bulk crystal, in our DFT code (2 atoms): 20 s on 16 vCPUs (Intel Xeon).", "RPBE single point, in our DFT code, 3 runs (157 to 237 atoms): 69 to 92 s each on one H100.", "r²SCAN relaxation of one of the parted halves, in our DFT code (80 atoms): 95 s on 16 vCPUs (AMD EPYC 9R45).", "r²SCAN single point, in our DFT code (80 atoms): 1,457 s on 16 vCPUs (Intel Xeon).", "PBEsol single point, in our DFT code (80 atoms): 843 s on 16 vCPUs (Intel Xeon).", "RPBE single point, in our DFT code (80 atoms): 1,514 s on 16 vCPUs (Intel Xeon).", "r²SCAN transmission in our DFT code (397 atoms): 216 s on one H100.", "PBEsol transmission in our DFT code (397 atoms): 195 s on one H100.", "LAK transmission in our DFT code (397 atoms): 243 s on one H100.", "search for forms with N moved into an interface with the learned potentials PET-MAD-XS and PET-MAD (237 atoms): 918 s on 16 vCPUs (Intel Xeon)."]}